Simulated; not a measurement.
{"formula": "C3H6MnN4O4", "space_group": "Pca2_1", "property": "surface energy and band edges", "of": {"face": "(0 0 1)", "terminations": ["2 H, with O at 0.53 Å, H at 0.62 Å, H (out of 3 H) at 1.32 Å and C at 1.55 Å beneath it as cut", "2 H (out of 3 H), with O at 0.55 Å and N at 2.38 Å beneath it as cut"]}, "method": {"name": "r²SCAN+rVV10 on a slab", "program": "dft"}, "notes": ["The cut isn't flat, but goes round some atoms.", "The slab's two sides differ, so its energy and stress are their means, and any pair of numbers is in the order of the terminations.", "The slab is bare and stoichiometric. A learned potential (PET-OMat) chose its cut.", "The remaining notes are on the crystal's structure and ground state.", "Without a U, the gap in r²SCAN+rVV10 of a compound with moments on an open d shell can be several times too narrow.", "r²SCAN+rVV10 can choose the wrong magnetic order, or give one to a crystal that really has none."], "caution": "Some of these results are doubtful; see the notes after them.", "values": {"mean_surface_energy_J_per_m2": null, "ionisation_energy_eV": null, "electron_affinity_eV": null}, "structure": {"cell": {"a": 9.741, "b": 8.371, "c": 8.108}, "sites": [["Mn", "4a", 0.0617, 0.2474, 0], ["C", "4a", 0.1849, 0.9913, 0.4661], ["C", "4a", 0.2477, 0.7021, 0.423], ["C", "4a", 0.2496, 0.8667, 0.855], ["O", "4a", 0.0442, 0.2464, 0.7287], ["O", "4a", 0.0657, 0.9675, 0.5217], ["O", "4a", 0.0718, 0.2669, 0.2626], ["O", "4a", 0.2506, 0.1179, 0.4949], ["N", "4a", 0.1413, 0.632, 0.4984], ["N", "4a", 0.1465, 0.6021, 0.9146], ["N", "4a", 0.1836, 0.4852, 0.5371], ["N", "4a", 0.1899, 0.468, 0.986], ["H", "4a", 0.0018, 0.3299, 0.3241], ["H", "4a", 0.0546, 0.1497, 0.6622], ["H", "4a", 0.0903, 0.3306, 0.6645], ["H", "4a", 0.1486, 0.2498, 0.3362], ["H", "4a", 0.1442, 0.8998, 0.8265], ["H", "4a", 0.1907, 0.8682, 0.2403]], "relaxed_in": "r²SCAN+rVV10", "starting_structure": "a measured one from the Crystallography Open Database", "slab": {"atoms": 216, "thickness_A": 24.3, "surface_cell": {"a": 8.37, "b": 9.74, "gamma": 90.0}}}, "ground_state": {"method": "r²SCAN+rVV10", "program": "dft", "energy_above_hull_meV_per_atom": 175, "magnetic_order": "antiferromagnetic"}, "notes_on_the_results": {"notes": ["Those differ slightly, which adds to the error of any difference between the runs, and can by itself fail a check.", "As cut, the slab has an electric field inside, from a polar cut or from charge that passes between its sides, and it wasn't relaxed. Another termination of this face needn't have one. Such a field tilts a slab's levels, and makes its energy depend on its thickness. So its figures are unreliable, and none is given as a value.", "The cut breaks only hydrogen bonds, 4.9 H···N (1.72 to 1.89 Å) and 4.9 H···O (1.91 to 1.97 Å) per nm², for the two new faces together.", "The remaining notes are on the crystal's structure and ground state.", "In rougher runs, whose k-points may differ, another magnetic order lies only 2.5 meV per Mn above the one that is given, and has a gap in r²SCAN+rVV10 that is about 0.3 eV narrower."], "on_the_method": {"known_error": "None applies, since it gives no value."}}, "run_times": {"this_property": ["The learned potential PET-OMat, first guess at the structure, which DFT may not use (72 atoms): 21 s on 4 vCPUs (Intel Xeon).", "The learned potential PET-OMat, screening and relaxations of candidate slabs, 8 runs: from 8 s (at most 96 atoms) to 18 min (at most 200 atoms, 6 faces) on 16 vCPUs (AMD EPYC), summing to 47 min.", "r²SCAN+rVV10 relaxation in a fixed cell, 7 runs (4 k-points, spin-polarised, cell with vacuum): from 3.6 min (216 atoms, 8 steps) to 6.4 min (144 atoms, 21 steps) on 16 vCPUs (Intel Xeon), summing to 35 min.", "r²SCAN+rVV10 single point, 16 runs (spin-polarised): from 30 s (72 atoms, 3×3×3 k-mesh) to 11 min (216 atoms, 9 k-points, cell with vacuum) on 16 vCPUs (Intel Xeon), summing to 44 min.", "r²SCAN+rVV10 single point (216 atoms, 42 k-points, spin-polarised, cell with vacuum): 30 min on 32 vCPUs (Intel Xeon).", "r²SCAN+rVV10 single point with band energies, 4 runs (spin-polarised): from 31 s (72 atoms, 3×3×3 k-mesh, bands at 1 k-point) to 12 min (216 atoms, 6 k-points, bands at 17 k-points, cell with vacuum) on 16 vCPUs (Intel Xeon), summing to 32 min.", "HSE06 single point with band energies (72 atoms, 3×3×3 k-mesh, bands at 3 k-points, spin-polarised): 3.2 min on 32 vCPUs (Intel Xeon).", "HSE06 single point, 3 runs (144 atoms, spin-polarised, cell with vacuum): from 6.2 min (2 k-points) to 8.7 min (4 k-points) on 16 vCPUs (Intel Xeon), summing to 22 min.", "r²SCAN+rVV10 single point (216 atoms, 9 k-points, spin-polarised, cell with vacuum): 88 min on 16 vCPUs (Intel Xeon).", "r²SCAN+rVV10 single point (216 atoms, 42 k-points, spin-polarised, cell with vacuum): 55 min on 32 vCPUs (Intel Xeon).", "Together these used 118 vCPU-hours.", "These runs were for 6 cuts of its faces together."]}}